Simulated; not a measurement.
{"material": "Cu on O-terminated diamond(111)", "family": "contacts to diamond", "design": {"semiconductor": "diamond", "face": "(111)", "contact": "Cu", "termination": "O"}, "name": "Cu on O-terminated diamond(111)", "semiconductor": "diamond", "semiconductor_face": "(111)", "contact": "Cu", "contact_structure": "fcc", "contact_space_group": "Fm-3m", "spin": "none, so any magnetic order is left out", "terminating_element": "O", "segregated_element": null, "method": "Periodic cells of alternating semiconductor and contact, each with two interfaces and its own orientation of the contact, which takes the strain. The learned potential PET-MAD chose each cell's endings and arrangement. Our DFT code then relaxed all but the semiconductor's middle in r²SCAN (PAW, 480 eV). A barrier joins r²SCAN's Fermi level to the bulk's HSE06 band edges through the electrostatic potential in that middle, with spin–orbit coupling in the valence edge. It and the interface energy are means of the cell's two interfaces. The interface energy is against the bulk semiconductor and the strained contact, whose strain energy is the learned potential's, at the chemical potentials given, which are in the middle of any range that is left free, and against the pure element for any added atoms. That with no reservoir has each cell at the potentials that favour it least, of those that the two crystals allow. A relaxation has settled once its forces are under 0.12 eV/Å and the next step promises under 0.03 eV, or once they are under 0.35 eV/Å and two steps have gained under 0.03 eV.", "check_against_measurements": {"summary": "This method failed its comparison with measurements on such contacts. Against published hole barriers of 38 contacts on bare or terminated diamond, it was 0.62 eV off (root mean square), and 0.31 eV too high on average. The difference between two contacts or terminations was 0.66 eV off, which ties with the 0.67 eV of predicting none. Compounds and interface energies are unchecked. That comparison came before terminated faces were made to keep their order, and a rerun of most of those cases was no better. The calculated gap is 5.30 eV, against a measured 5.47 (as quoted by Baumann and Nemanich, Journal of Applied Physics 83, 2072, 1998). So these values are this method's, and aren't known to be a real contact's.", "properties": {}}, "notes": ["with one cell, the barrier is that of the arrangement found, and another search could give a different one", "the interface energy includes the added atoms' binding, against their own gas or crystal, so it can be negative", "every interface is clean and at 0 K; the search lets the outer 3 to 4 Å of each crystal mix, which for a reactive metal can take up most or all of the contact, as that may be only 11 Å thick", "the search is short and can miss the lowest arrangement, and the barriers have no image lowering or band bending", "the k-mesh is shifted to leave out the zone's centre, so states at a band's very edge aren't sampled; a negative barrier means that the Fermi level lies in the band, and its size is rough", "VASP supplied the band edges' small steps from the k-mesh to the true extrema, and the spin–orbit shift", "each face has one terminating atom for each of its outer atoms, and the search favoured arrangements that keep that layer on it under the contact"], "electron_barrier_eV": 4.0, "hole_barrier_eV": 1.29, "hse06_band_gap_eV": 5.3, "interface_energy_J_per_m2": -0.79, "interface_energy_with_no_reservoir_J_per_m2": -0.79, "values_are": "means over the cells", "cells_without_a_result": 0, "barrier_standard_error_eV": 0.52, "barrier_standard_error_is": "from the 0.52 eV by which such a contact's cells usually scatter", "chemical_potentials_against_the_elements_eV": {"C": 0.0, "Cu": 0.0}, "cells": [{"contact_face": "(111)", "contact_strains_percent": [-0.4, -0.4], "area_angstrom2": 38.4, "formula": "C140Cu45O14", "electron_barrier_eV": 4.0, "hole_barrier_eV": 1.29, "interface_energy_J_per_m2": -0.79, "k_mesh": [6, 6, 1], "largest_force_eV_per_angstrom": 0.297, "relaxation_settled": true, "thickest_mixed_layer_angstrom": 0.0, "contact_atoms": 45, "contact_atoms_over_3.6_angstrom_from_the_semiconductors": 35, "structure_from_the_learned_potential": {"lattice_angstrom": [[-1.259, 6.541, 0.0], [-5.035, -4.361, 0.0], [1.94, 2.789, 36.622]], "species": ["Cu", "Cu", "Cu", "Cu", "Cu", "Cu", "Cu", "Cu", "Cu", "Cu", "Cu", "Cu", "O", "O", "O", "O", "O", "O", "O", "C", "C", "C", "C", "C", "C", "C", "C", "C", "C", "C", "C", "C", "C", "C", "C", "C", "C", "C", "C", "C", "C", "C", "C", "C", "C", "C", "C", "C", "C", "C", "C", "C", "C", "C", "C", "C", "C", "C", "C", "C", "C", "C", "C", "C", "C", "C", "C", "C", "C", "C", "C", "C", "C", "C", "C", "C", "C", "C", "C", "C", "C", "C", "C", "C", "C", "C", "C", "C", "C", "C", "C", "C", "C", "C", "C", "C", "C", "C", "C", "C", "C", "C", "C", "C", "C", "C", "C", "C", "C", "C", "C", "C", "C", "C", "C", "C", "C", "C", "C", "C", "C", "C", "C", "C", "C", "C", "C", "C", "C", "C", "C", "C", "C", "C", "C", "C", "C", "C", "C", "C", "C", "C", "C", "C", "C", "C", "C", "C", "C", "C", "C", "C", "C", "C", "C", "C", "C", "C", "C", "O", "O", "O", "O", "O", "O", "O", "Cu", "Cu", "Cu", "Cu", "Cu", "Cu", "Cu", "Cu", "Cu", "Cu", "Cu", "Cu", "Cu", "Cu", "Cu", "Cu", "Cu", "Cu", "Cu", "Cu", "Cu", "Cu", "Cu", "Cu", "Cu", "Cu", "Cu", "Cu", "Cu", "Cu", "Cu", "Cu", "Cu"], "cartesian_positions_angstrom": [[-3.603, 4.117, -13.211], [-4.671, -3.257, -13.21], [-6.273, 0.742, -13.165], [-1.922, 0.092, -13.02], [-3.973, 1.668, -13.02], [-4.227, -0.816, -13.205], [-1.573, 2.653, -12.991], [-0.007, 0.037, -11.128], [-2.526, 4.341, -11.122], [-2.516, 1.452, -11.071], [-5.007, -0.004, -11.121], [-3.762, -2.174, -11.134], [-4.928, 2.868, -9.875], [-5.103, -1.507, -9.865], [-2.513, -1.347, -9.868], [-3.769, 0.719, -9.847], [-1.255, 5.097, -9.817], [-2.54, 2.912, -9.853], [-1.245, 0.735, -9.853], [-5.019, 2.912, -8.51], [-2.509, 2.914, -8.494], [-5.029, -1.454, -8.502], [-3.772, 0.731, -8.487], [-1.249, 0.734, -8.496], [-2.514, -1.446, -8.504], [-1.249, 5.096, -8.454], [-5.025, -2.905, -7.961], [-3.765, 3.64, -7.959], [-3.772, -0.724, -7.96], [-1.247, 3.637, -7.946], [-2.509, 1.459, -7.959], [-5.026, 1.466, -7.939], [-1.256, -0.719, -7.943], [-3.774, -0.724, -6.427], [-5.025, -2.907, -6.429], [-3.771, 3.641, -6.428], [-1.246, 3.641, -6.425], [-2.514, 1.458, -6.424], [-5.027, 1.457, -6.417], [-1.255, -0.722, -6.411], [-1.25, 2.188, -5.904], [-3.769, -2.178, -5.905], [-3.773, 2.188, -5.905], [-5.027, 0.005, -5.902], [-2.517, 0.004, -5.902], [-2.51, 4.359, -5.904], [-6.282, 2.184, -5.9], [-1.252, 2.183, -4.359], [-3.77, -2.179, -4.366], [-5.029, 0.007, -4.368], [-2.512, 0.006, -4.364], [-2.512, 4.363, -4.365], [-3.769, 2.183, -4.367], [0.009, -0.001, -4.363], [-5.026, -1.446, -3.852], [-1.252, 5.087, -3.848], [-3.773, 0.732, -3.849], [-5.026, 2.91, -3.849], [-1.249, 0.729, -3.847], [-2.514, 2.909, -3.851], [-2.512, -1.449, -3.851], [-5.036, -1.454, -2.313], [-1.259, 5.088, -2.313], [-3.777, 0.727, -2.313], [-5.036, 2.907, -2.313], [-1.259, 0.727, -2.313], [-2.518, 2.907, -2.313], [-2.518, -1.454, -2.313], [-3.777, -0.727, -1.799], [-5.036, 1.454, -1.799], [-2.518, 1.454, -1.799], [-3.777, 3.634, -1.799], [-5.036, -2.907, -1.799], [-1.259, 3.634, -1.799], [-1.259, -0.727, -1.799], [-3.777, -0.727, -0.257], [-5.036, 1.454, -0.257], [-2.518, 1.454, -0.257], [-3.777, 3.634, -0.257], [-5.036, -2.907, -0.257], [-1.259, 3.634, -0.257], [-1.259, -0.727, -0.257], [-2.518, 0.0, 0.257], [-3.777, 2.18, 0.257], [-1.259, 2.18, 0.257], [-2.518, 4.361, 0.257], [-3.777, -2.18, 0.257], [-5.036, 0.0, 0.257], [-1.259, 6.541, 0.257], [-2.518, 0.0, 1.799], [-3.777, 2.18, 1.799], [-1.259, 2.18, 1.799], [-2.518, 4.361, 1.799], [-3.777, -2.18, 1.799], [-5.036, 0.0, 1.799], [-1.259, 6.541, 1.799], [-1.259, 0.727, 2.313], [-2.518, 2.907, 2.313], [-5.036, -1.454, 2.313], [-1.259, 5.088, 2.313], [-2.518, -1.454, 2.313], [-3.777, 0.727, 2.313], [-5.036, 2.907, 2.313], [-1.262, 0.732, 3.847], [-2.52, 2.915, 3.85], [-5.036, -1.449, 3.85], [-1.259, 5.091, 3.851], [-2.518, -1.448, 3.85], [-3.781, 0.732, 3.849], [-5.034, 2.913, 3.851], [-3.778, 3.641, 4.366], [-5.037, -2.905, 4.364], [-3.777, -0.721, 4.366], [-2.52, 1.459, 4.366], [-1.259, 3.637, 4.368], [-5.038, 1.459, 4.368], [-1.26, -0.722, 4.363], [-3.778, 3.639, 5.906], [-5.038, -2.902, 5.905], [-3.778, -0.724, 5.907], [-5.037, 1.459, 5.909], [-2.521, 1.46, 5.907], [-1.257, -0.721, 5.903], [-1.257, 3.636, 5.908], [-0.001, 0.006, 6.421], [-3.779, 2.187, 6.422], [-3.779, -2.178, 6.424], [-2.517, 4.366, 6.416], [-2.517, 0.005, 6.416], [-5.036, 0.003, 6.422], [-1.26, 2.184, 6.421], [-1.26, 6.54, 7.958], [-3.776, 2.185, 7.957], [-2.52, 4.364, 7.954], [-2.518, 0.001, 7.955], [-3.779, -2.179, 7.963], [-5.036, -0.004, 7.96], [-1.26, 2.185, 7.959], [-2.517, 2.912, 8.477], [-3.778, 0.729, 8.47], [-5.037, 2.908, 8.473], [-2.523, -1.452, 8.476], [-1.259, 0.731, 8.479], [-1.258, 5.083, 8.477], [-5.036, -1.456, 8.486], [-2.522, 2.909, 10.001], [-3.776, 0.727, 9.995], [-5.038, 2.905, 9.998], [-1.26, 0.732, 10.012], [-2.523, -1.454, 10.009], [-1.256, 5.083, 10.009], [-5.035, -1.452, 10.028], [-1.258, -0.727, 10.523], [-5.032, 1.45, 10.541], [-2.52, 1.458, 10.541], [-3.783, 3.631, 10.543], [-3.779, -0.719, 10.563], [-1.264, 3.628, 10.563], [-5.03, -2.909, 10.562], [-1.261, -0.725, 11.894], [-5.033, 1.436, 11.901], [-2.504, 1.464, 11.9], [-3.802, 3.643, 11.903], [-3.781, -0.623, 11.933], [-4.943, -2.952, 11.931], [-1.345, 3.579, 11.932], [-3.782, 2.179, 13.126], [-5.037, -1.451, 13.183], [-2.539, -1.486, 13.189], [-1.224, 5.089, 13.191], [-1.285, 0.764, 13.193], [-3.212, 0.818, 15.088], [-5.247, 2.379, 15.084], [-2.872, 3.359, 15.079], [-1.261, -0.724, 15.224], [-3.638, -1.694, 15.266], [-0.91, 1.823, 15.272], [-5.521, -0.114, 15.271], [-4.309, 3.52, 17.239], [-1.988, 4.457, 17.267], [-2.711, -0.499, 17.264], [-4.671, 1.055, 17.259], [-0.345, 0.412, 17.265], [-2.351, 1.98, 17.253], [-5.037, -1.448, 17.331], [-2.175, -1.863, 19.32], [-1.079, 5.596, 19.353], [-1.8, 0.632, 19.321], [-3.777, 2.191, 19.326], [-4.49, -2.813, 19.341], [-1.443, 3.129, 19.372], [-4.15, -0.297, 19.374], [-1.281, -0.739, 21.382], [-5.212, 2.373, 21.414], [-0.883, 1.766, 21.394], [-2.881, 3.346, 21.413], [-3.62, -1.658, 21.413], [-5.582, -0.097, 21.536], [-3.249, 0.86, 21.397]]}, "structure_relaxed_in_r2scan": {"lattice_angstrom": [[-1.259, 6.541, 0.0], [-5.035, -4.361, 0.0], [1.965, 2.784, 36.746]], "species": ["Cu", "Cu", "Cu", "Cu", "Cu", "Cu", "Cu", "Cu", "Cu", "Cu", "Cu", "Cu", "O", "O", "O", "O", "O", "O", "O", "C", "C", "C", "C", "C", "C", "C", "C", "C", "C", "C", "C", "C", "C", "C", "C", "C", "C", "C", "C", "C", "C", "C", "C", "C", "C", "C", "C", "C", "C", "C", "C", "C", "C", "C", "C", "C", "C", "C", "C", "C", "C", "C", "C", "C", "C", "C", "C", "C", "C", "C", "C", "C", "C", "C", "C", "C", "C", "C", "C", "C", "C", "C", "C", "C", "C", "C", "C", "C", "C", "C", "C", "C", "C", "C", "C", "C", "C", "C", "C", "C", "C", "C", "C", "C", "C", "C", "C", "C", "C", "C", "C", "C", "C", "C", "C", "C", "C", "C", "C", "C", "C", "C", "C", "C", "C", "C", "C", "C", "C", "C", "C", "C", "C", "C", "C", "C", "C", "C", "C", "C", "C", "C", "C", "C", "C", "C", "C", "C", "C", "C", "C", "C", "C", "C", "C", "C", "C", "C", "C", "O", "O", "O", "O", "O", "O", "O", "Cu", "Cu", "Cu", "Cu", "Cu", "Cu", "Cu", "Cu", "Cu", "Cu", "Cu", "Cu", "Cu", "Cu", "Cu", "Cu", "Cu", "Cu", "Cu", "Cu", "Cu", "Cu", "Cu", "Cu", "Cu", "Cu", "Cu", "Cu", "Cu", "Cu", "Cu", "Cu", "Cu"], "cartesian_positions_angstrom": [[-3.606, 4.084, -13.288], [-4.666, -3.321, -13.275], [-6.281, 0.693, -13.223], [-1.935, 0.047, -13.081], [-3.982, 1.608, -13.108], [-4.254, -0.885, -13.285], [-1.594, 2.601, -13.098], [-0.056, -0.005, -11.2], [-2.502, 4.267, -11.207], [-2.537, 1.456, -11.151], [-4.964, 0.002, -11.212], [-3.757, -2.214, -11.188], [-4.983, 2.858, -9.876], [-5.101, -1.493, -9.878], [-2.514, -1.38, -9.881], [-3.777, 0.718, -9.852], [-1.26, 5.078, -9.846], [-2.535, 2.898, -9.85], [-1.256, 0.74, -9.852], [-5.038, 2.907, -8.529], [-2.525, 2.906, -8.511], [-5.039, -1.454, -8.531], [-3.781, 0.729, -8.515], [-1.261, 0.729, -8.514], [-2.52, -1.454, -8.534], [-1.265, 5.088, -8.497], [-5.032, -2.91, -7.965], [-3.781, 3.636, -7.964], [-3.778, -0.732, -7.974], [-1.259, 3.63, -7.959], [-2.519, 1.45, -7.954], [-5.039, 1.453, -7.956], [-1.262, -0.728, -7.958], [-3.775, -0.732, -6.439], [-5.039, -2.905, -6.431], [-3.78, 3.638, -6.429], [-1.26, 3.633, -6.428], [-2.523, 1.453, -6.426], [-5.037, 1.453, -6.425], [-1.262, -0.724, -6.428], [-1.263, 2.18, -5.911], [-3.78, -2.182, -5.909], [-3.779, 2.183, -5.906], [-5.031, -0.006, -5.909], [-2.52, -0.001, -5.909], [-2.519, 4.363, -5.909], [-6.294, 2.183, -5.91], [-1.262, 2.184, -4.372], [-3.78, -2.181, -4.369], [-5.036, -0.002, -4.368], [-2.513, -0.001, -4.369], [-2.525, 4.364, -4.368], [-3.778, 2.18, -4.365], [-0.004, -0.002, -4.37], [-5.037, -1.455, -3.853], [-1.261, 5.084, -3.855], [-3.773, 0.722, -3.855], [-5.039, 2.906, -3.855], [-1.257, 0.733, -3.854], [-2.519, 2.91, -3.854], [-2.524, -1.453, -3.852], [-5.036, -1.454, -2.313], [-1.259, 5.088, -2.313], [-3.777, 0.727, -2.313], [-5.036, 2.907, -2.313], [-1.259, 0.727, -2.313], [-2.518, 2.907, -2.313], [-2.518, -1.454, -2.313], [-3.777, -0.727, -1.799], [-5.036, 1.454, -1.799], [-2.518, 1.454, -1.799], [-3.777, 3.634, -1.799], [-5.036, -2.907, -1.799], [-1.259, 3.634, -1.799], [-1.259, -0.727, -1.799], [-3.777, -0.727, -0.257], [-5.036, 1.454, -0.257], [-2.518, 1.454, -0.257], [-3.777, 3.634, -0.257], [-5.036, -2.907, -0.257], [-1.259, 3.634, -0.257], [-1.259, -0.727, -0.257], [-2.518, 0.0, 0.257], [-3.777, 2.18, 0.257], [-1.259, 2.18, 0.257], [-2.518, 4.361, 0.257], [-3.777, -2.18, 0.257], [-5.036, 0.0, 0.257], [-1.259, 6.541, 0.257], [-2.518, 0.0, 1.799], [-3.777, 2.18, 1.799], [-1.259, 2.18, 1.799], [-2.518, 4.361, 1.799], [-3.777, -2.18, 1.799], [-5.036, 0.0, 1.799], [-1.259, 6.541, 1.799], [-1.259, 0.727, 2.313], [-2.518, 2.907, 2.313], [-5.036, -1.454, 2.313], [-1.259, 5.088, 2.313], [-2.518, -1.454, 2.313], [-3.777, 0.727, 2.313], [-5.036, 2.907, 2.313], [-1.262, 0.729, 3.855], [-2.52, 2.908, 3.854], [-5.035, -1.45, 3.854], [-1.264, 5.087, 3.854], [-2.517, -1.449, 3.855], [-3.779, 0.733, 3.855], [-5.038, 2.912, 3.854], [-3.778, 3.637, 4.366], [-5.038, -2.904, 4.368], [-3.776, -0.721, 4.367], [-2.519, 1.456, 4.372], [-1.26, 3.632, 4.368], [-5.041, 1.457, 4.364], [-1.258, -0.723, 4.373], [-3.772, 3.633, 5.908], [-5.033, -2.905, 5.91], [-3.776, -0.73, 5.908], [-5.034, 1.453, 5.905], [-2.522, 1.452, 5.913], [-1.254, -0.728, 5.913], [-1.257, 3.633, 5.909], [0.004, 0.002, 6.423], [-3.778, 2.181, 6.428], [-3.771, -2.182, 6.425], [-2.514, 4.36, 6.425], [-2.515, -0.004, 6.42], [-5.033, -0.0, 6.421], [-1.259, 2.178, 6.422], [-1.26, 6.541, 7.963], [-3.769, 2.177, 7.968], [-2.514, 4.361, 7.964], [-2.515, -0.006, 7.959], [-3.78, -2.181, 7.966], [-5.03, -0.003, 7.962], [-1.256, 2.181, 7.964], [-2.511, 2.91, 8.485], [-3.77, 0.72, 8.48], [-5.033, 2.903, 8.474], [-2.518, -1.458, 8.483], [-1.259, 0.727, 8.48], [-1.251, 5.086, 8.481], [-5.035, -1.453, 8.492], [-2.516, 2.914, 10.013], [-3.776, 0.727, 10.008], [-5.04, 2.907, 10.001], [-1.254, 0.73, 10.012], [-2.522, -1.45, 10.016], [-1.261, 5.09, 10.015], [-5.034, -1.452, 10.032], [-1.26, -0.726, 10.554], [-5.028, 1.454, 10.562], [-2.516, 1.457, 10.558], [-3.781, 3.629, 10.558], [-3.776, -0.726, 10.584], [-1.253, 3.637, 10.584], [-5.034, -2.907, 10.582], [-1.26, -0.727, 11.906], [-5.029, 1.455, 11.901], [-2.503, 1.475, 11.896], [-3.794, 3.634, 11.897], [-3.764, -0.639, 11.933], [-4.976, -2.944, 11.931], [-1.323, 3.608, 11.934], [-3.769, 2.187, 13.21], [-5.015, -1.466, 13.225], [-2.506, -1.546, 13.251], [-1.187, 5.116, 13.254], [-1.315, 0.741, 13.246], [-3.216, 0.82, 15.161], [-5.262, 2.377, 15.15], [-2.892, 3.373, 15.162], [-1.271, -0.721, 15.266], [-3.649, -1.674, 15.322], [-0.918, 1.818, 15.313], [-5.548, -0.123, 15.328], [-4.322, 3.5, 17.293], [-1.994, 4.444, 17.329], [-2.713, -0.529, 17.326], [-4.673, 1.037, 17.312], [-0.356, 0.395, 17.318], [-2.36, 1.964, 17.307], [-5.049, -1.47, 17.373], [-2.172, -1.892, 19.385], [-1.079, 5.577, 19.404], [-1.801, 0.604, 19.371], [-3.777, 2.163, 19.384], [-4.489, -2.836, 19.388], [-1.445, 3.097, 19.417], [-4.152, -0.329, 19.418], [-1.272, -0.769, 21.432], [-5.204, 2.347, 21.46], [-0.878, 1.734, 21.442], [-2.875, 3.305, 21.467], [-3.61, -1.694, 21.469], [-5.58, -0.136, 21.566], [-3.245, 0.81, 21.444]]}}], "run_times": ["structure search with the learned potential PET-MAD, 3 runs (116 to 199 atoms): 743 to 1,111 s each on 16 vCPUs (AMD EPYC, Intel Xeon).", "r²SCAN relaxation in our DFT code (199 atoms): 479 s on 16 vCPUs (Intel Xeon).", "r²SCAN single point in our DFT code (199 atoms): 1,992 s on 16 vCPUs (AMD EPYC)."]}